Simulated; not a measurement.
{"formula": "VOF3", "space_group": "P2_1/c", "property": "surface energy and band edges", "of": {"face": "(0 0 1)", "termination": "F, with O at 0.13 Å beneath it as cut"}, "method": {"name": "r²SCAN+rVV10 on a slab, with HSE06 for the band edges that are marked so", "program": "dft", "known_error": "In our tests on ten faces, ionisation energies were on average 0.4 eV off in HSE06 and 0.8 in r²SCAN, and up to 1.1 and 1.7 too low (MgO), and seven faces' affinities 0.3 and 0.4 eV off on average, and up to 0.9 and 1.2; the surface energy is untested."}, "notes": ["The band edges are the crystal's own, and leave out the face's states in the gap.", "Layers, chains or molecules can stay where the learned potential left them, with forces under the limit, so the outer atoms' moves are unsure.", "The cut breaks 7.3 V–F (1.92 Å) bonds per nm², for the two new faces together.", "The slab is bare and stoichiometric. A learned potential (PET-OMat) chose its cut and starting positions, from which r²SCAN+rVV10 relaxed it, with its middle held. A reconstruction may have been missed.", "The remaining notes are on the crystal's structure and ground state.", "In our tests on thirteen oxides of pentavalent V, the gap in r²SCAN was from 13% narrower than the measured one to 30% wider, and more often wider."], "caution": "Some of these results are doubtful; see the notes after them.", "structure": {"cell": {"a": 5.483, "b": 4.991, "c": 9.255, "beta": 91.19}, "sites": [["V", "4e", 0.1746, 0.0836, 0.3758], ["O", "4e", 0.3029, 0.1664, 0.9406], ["F", "4e", 0.0478, 0.2066, 0.2102], ["F", "4e", 0.1537, 0.6365, 0.0458], ["F", "4e", 0.4105, 0.6105, 0.8146]], "relaxed_in": "r²SCAN+rVV10", "starting_structure": "a measured one from the Crystallography Open Database", "slab": {"atoms": 60, "thickness_A": 27.8, "surface_cell": {"a": 4.99, "b": 5.48, "gamma": 90.0}}}, "values": {"surface_energy_J_per_m2": 0.28, "ionisation_energy_eV": 10.18, "electron_affinity_eV": 6.39, "ionisation_energy_hse06_eV": 11.22, "electron_affinity_hse06_eV": 5.82, "gap_at_face_eV": 3.61, "filled_surface_states_above_valence_top_eV": 0.17, "tensile_surface_stress_averaged_over_directions_N_per_m": 0.0, "outer_atoms_move_out_from_slab_middle_A": {"F": 0.58}}, "ground_state": {"method": "r²SCAN+rVV10", "program": "dft", "energy_above_hull_meV_per_atom": 0, "magnetic_order": "none"}, "notes_on_the_results": {"notes": ["Relaxing moves F atoms by up to 1.3 Å, so the values are of a face that has rearranged, and may no longer end as it was cut.", "Another cut of this face gives 0.29 J/m²."]}, "run_times": {"this_property": ["The learned potential PET-OMat, first guess at the structure, which DFT may not use (20 atoms): 13 s on 4 vCPUs (Intel Xeon).", "The learned potential PET-OMat, screening and relaxations of candidate slabs, 4 runs: from 1.8 min (at most 128 atoms, 1 face) to 8.9 min (at most 128 atoms, 14 faces) on 16 vCPUs (Intel Xeon), summing to 18 min.", "r²SCAN+rVV10 relaxation in a fixed cell, 8 runs (cell with vacuum): from 17 s (40 atoms, 8 k-points, 5 steps) to 54 s (100 atoms, 6 k-points, 5 steps) on 16 vCPUs (AMD EPYC), summing to 4.0 min.", "r²SCAN+rVV10 single point, 12 runs: from 8 s (20 atoms, 75 k-points) to 78 s (100 atoms, 12 k-points, cell with vacuum) on 16 vCPUs (AMD EPYC), summing to 4.6 min.", "r²SCAN+rVV10 single point, 3 runs: from 13 s (20 atoms, 60 k-points) to 23 s (40 atoms, 6 k-points, cell with vacuum) on 4 vCPUs (AMD EPYC), summing to 49 s.", "r²SCAN+rVV10 single point with band energies, 4 runs (cell with vacuum): from 33 s (60 atoms, 15 k-points, bands at 18 k-points) to 2.3 min (100 atoms, 12 k-points, bands at 22 k-points) on 16 vCPUs (AMD EPYC), summing to 4.7 min.", "r²SCAN+rVV10 single point with band energies, 2 runs (20 atoms, bands at 1 k-point): 10 s (24 k-points) and 10 s (32 k-points) on 4 vCPUs (AMD EPYC).", "HSE06 single point with band energies (20 atoms, 24 k-points, bands at 5 k-points): 24 s on 16 vCPUs (Intel Xeon).", "HSE06 single point, 4 runs (cell with vacuum): from 4.2 min (40 atoms, 9 k-points) to 16 min (60 atoms, 6 k-points) on 16 vCPUs (AMD EPYC), summing to 30 min.", "Together these used 17 vCPU-hours.", "These runs were for 4 cuts of its faces together."]}}